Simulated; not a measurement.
{"material": "amorphous Si₀.₉Mg₀.₁O₁.₉ on SiGe₃", "family": "amorphous insulators on silicon, germanium and other cubic channels", "design": {"channel": "SiGe3", "host": "Si", "guest": "Mg", "share": 0.1, "nitrogen": 0}, "what": "one cell of amorphous Si₀.₉Mg₀.₁O₁.₉", "formula": "Mg4O76Si36", "method": "Quenched from the melt with the learned potential PET-MAD, which also gave the vibrations, and relaxed with its cell in r²SCAN (our DFT code). The gap with vibrations is from one snapshot, so its difference from the gap at rest is noisy. A gap is at Γ. It passes over one filled level for every 20 anions, and up to as many empty ones that are spread over fewer than ten atoms. The optical permittivity is from r²SCAN in VASP.", "check_against_measurements": {"summary": "This method failed its check, against internal photoemission from one group on 12 channels and photoemission from seven groups on silicon. Between channels, a change in the insulator's conduction edge over the channel's valence edge was 0.68 eV off (root mean square), where 0.5 was allowed and predicting no change gives 0.70. A change of insulator was 0.69 eV off for electrons, against 0.64, and 0.87 for holes, against 0.92. Without silica, both were about twice as far off as predicting no change. Against internal photoemission, the conduction edges of insulators other than silica lay 0.5 eV too low on silicon, on average, and 0.5 eV too high on germanium. Barriers for holes were 0.7 eV too high on average, and Al₂O₃'s and HfO₂'s on silicon 0.9 to 2.3 eV too high. Nine of the alloy channels weren't compared, SiGe among them. The channel's gap, which the barrier for electrons subtracts, is unchecked, as are the density, the permittivity and the bonds.", "properties": {}}, "caveats": ["By our own rule, a cell is partly crystallised if its cations' strongest Bragg peak is over half a perfect crystal's. Glassy ones have 0.15 to 0.4 of it, and some lie between.", "The hybrid's gaps of these glasses can miss those of real films by about 2 eV either way. Silica's is 9.9 eV against a measured 8.9 (Afanas'ev and Stesmans, 2000)."], "quench_ps": 13.8, "partly_crystallised": false, "density_g_cm3": 2.314, "optical_permittivity_zz": 2.203, "gap_ev": {"r2scan": 5.206, "hse06": 6.31, "dielectric_dependent_pbe0": 9.175, "dielectric_dependent_pbe0_with_vibrations": 9.197}, "cations": {"Mg": {"anions_around": 4.0, "median_bond_angstrom": 1.978}, "Si": {"anions_around": 4.0, "median_bond_angstrom": 1.619}}, "largest_force_left_ev_angstrom": 0.023, "structure_from_learned_potential": {"lattice_angstrom": [[11.887, 0.0, 0.0], [0.0, 11.887, 0.0], [0.0, 0.0, 11.887]], "sites_fractional": [["O", 0.2818, 0.8115, 0.3799], ["O", 0.1293, 0.6716, 0.6848], ["O", 0.5775, 0.4642, 0.5732], ["O", 0.4854, 0.0692, 0.5783], ["Si", 0.4429, 0.7093, 0.8515], ["Si", 0.8599, 0.0449, 0.1049], ["Si", 0.8349, 0.3855, 0.3818], ["Si", 0.1528, 0.5383, 0.1955], ["O", 0.6819, 0.3321, 0.074], ["O", 0.0676, 0.5424, 0.5152], ["O", 0.2552, 0.1344, 0.8886], ["Si", 0.5651, 0.9236, 0.8626], ["O", 0.7957, 0.8605, 0.6653], ["O", 0.0591, 0.4654, 0.7234], ["Si", 0.0832, 0.3307, 0.7395], ["Si", 0.1749, 0.0226, 0.8819], ["Si", 0.7854, 0.6039, 0.7086], ["O", 0.0659, 0.5651, 0.0927], ["O", 0.9068, 0.6101, 0.6471], ["Si", 0.476, 0.9495, 0.6379], ["O", 0.8376, 0.8379, 0.277], ["Si", 0.9789, 0.178, 0.2978], ["O", 0.5504, 0.7894, 0.8464], ["Si", 0.5371, 0.5069, 0.9204], ["O", 0.1305, 0.9023, 0.2278], ["O", 0.5681, 0.2559, 0.4955], ["Si", 0.3388, 0.1388, 0.3434], ["O", 0.9229, 0.2843, 0.3568], ["O", 0.8739, 0.3739, 0.0849], ["O", 0.0237, 0.1014, 0.3994], ["O", 0.1652, 0.9864, 0.0157], ["O", 0.0044, 0.6681, 0.8964], ["O", 0.8319, 0.7074, 0.0247], ["Si", 0.985, 0.1056, 0.7251], ["O", 0.4181, 0.2667, 0.6603], ["O", 0.9551, 0.7104, 0.426], ["O", 0.2271, 0.2833, 0.0524], ["O", 0.6908, 0.9612, 0.8324], ["O", 0.0553, 0.0747, 0.836], ["Si", 0.0909, 0.908, 0.0968], ["Si", 0.6248, 0.9022, 0.1038], ["Si", 0.0137, 0.9972, 0.486], ["O", 0.5503, 0.9253, 0.2107], ["Si", 0.3322, 0.594, 0.026], ["O", 0.9069, 0.5009, 0.3716], ["O", 0.4922, 0.5846, 0.8162], ["O", 0.7455, 0.3836, 0.2799], ["O", 0.7425, 0.7804, 0.4684], ["Si", 0.6996, 0.365, 0.7919], ["O", 0.1041, 0.7793, 0.0513], ["Si", 0.3893, 0.8051, 0.4668], ["Si", 0.8835, 0.7338, 0.9023], ["Si", 0.2293, 0.2639, 0.9185], ["O", 0.6853, 0.6671, 0.6401], ["O", 0.1039, 0.5986, 0.306], ["O", 0.112, 0.9088, 0.4566], ["O", 0.6341, 0.5823, 0.9784], ["O", 0.7669, 0.3674, 0.4963], ["Si", 0.1963, 0.9122, 0.348], ["Mg", 0.7907, 0.9878, 0.3212], ["O", 0.6557, 0.0232, 0.3842], ["Si", 0.0952, 0.6559, 0.9961], ["O", 0.9869, 0.2414, 0.7017], ["Si", 0.0395, 0.5782, 0.6436], ["O", 0.8964, 0.932, 0.4591], ["O", 0.3502, 0.2011, 0.4637], ["O", 0.7864, 0.3017, 0.8767], ["O", 0.5541, 0.9486, 0.9954], ["Si", 0.8108, 0.9357, 0.777], ["O", 0.0752, 0.2062, 0.2066], ["O", 0.4823, 0.8852, 0.4095], ["O", 0.6426, 0.7666, 0.0993], ["Si", 0.3233, 0.3476, 0.7114], ["Si", 0.4571, 0.1988, 0.5486], ["O", 0.8406, 0.1536, 0.0254], ["O", 0.8812, 0.0996, 0.2335], ["Mg", 0.2427, 0.5847, 0.7671], ["O", 0.2535, 0.0341, 0.349], ["O", 0.9639, 0.9611, 0.0841], ["O", 0.1986, 0.3026, 0.672], ["O", 0.2761, 0.5866, 0.1499], ["Si", 0.6972, 0.7967, 0.5946], ["Si", 0.7585, 0.4207, 0.1514], ["Si", 0.7117, 0.6554, 0.0645], ["Mg", 0.4629, 0.5651, 0.6081], ["Si", 0.0074, 0.5873, 0.4023], ["Si", 0.7978, 0.2831, 0.01], ["O", 0.3981, 0.7058, 0.9834], ["O", 0.5822, 0.866, 0.6137], ["O", 0.3226, 0.3385, 0.8505], ["O", 0.7945, 0.6772, 0.8209], ["Si", 0.5405, 0.9832, 0.334], ["O", 0.5862, 0.3943, 0.8648], ["O", 0.4176, 0.6834, 0.5084], ["Si", 0.1895, 0.2795, 0.1823], ["O", 0.2153, 0.6007, 0.9412], ["O", 0.6744, 0.2918, 0.6822], ["O", 0.7589, 0.4788, 0.7478], ["O", 0.8908, 0.8656, 0.866], ["O", 0.4595, 0.091, 0.31], ["Mg", 0.2334, 0.8172, 0.6909], ["O", 0.3342, 0.4791, 0.6805], ["O", 0.1635, 0.4068, 0.2217], ["O", 0.3415, 0.7195, 0.7651], ["O", 0.108, 0.3109, 0.8729], ["Si", 0.6439, 0.3512, 0.5592], ["O", 0.3619, 0.8827, 0.5886], ["O", 0.7428, 0.976, 0.1147], ["Si", 0.8602, 0.8041, 0.4025], ["O", 0.86, 0.0581, 0.7475], ["O", 0.7417, 0.5561, 0.154], ["O", 0.4245, 0.4942, 0.0028], ["O", 0.0293, 0.0403, 0.6129], ["O", 0.4747, 0.9748, 0.7737], ["O", 0.2122, 0.9248, 0.8026], ["O", 0.2914, 0.2286, 0.2536]]}, "structure_after_r2scan": {"lattice_angstrom": [[11.851, 0.085, 0.066], [0.085, 11.716, 0.012], [0.066, 0.012, 12.012]], "sites_fractional": [["O", 0.287, 0.8145, 0.3809], ["O", 0.1283, 0.6749, 0.6792], ["O", 0.5858, 0.4624, 0.5802], ["O", 0.48, 0.0694, 0.5759], ["Si", 0.4406, 0.7084, 0.8517], ["Si", 0.8619, 0.0401, 0.1054], ["Si", 0.8364, 0.3855, 0.3795], ["Si", 0.1488, 0.5358, 0.1921], ["O", 0.6836, 0.325, 0.0767], ["O", 0.0669, 0.5445, 0.5106], ["O", 0.2539, 0.1348, 0.8821], ["Si", 0.5575, 0.9284, 0.8641], ["O", 0.7927, 0.8609, 0.6715], ["O", 0.0605, 0.4681, 0.7192], ["Si", 0.0832, 0.3315, 0.7382], ["Si", 0.1739, 0.0225, 0.8801], ["Si", 0.7876, 0.6033, 0.7117], ["O", 0.0631, 0.5649, 0.0905], ["O", 0.9061, 0.613, 0.6439], ["Si", 0.4712, 0.9515, 0.6407], ["O", 0.8272, 0.8494, 0.2847], ["Si", 0.9788, 0.1749, 0.2929], ["O", 0.5459, 0.792, 0.8471], ["Si", 0.5394, 0.5022, 0.9182], ["O", 0.1433, 0.9106, 0.2277], ["O", 0.5762, 0.2537, 0.4991], ["Si", 0.3377, 0.1424, 0.3443], ["O", 0.9301, 0.2884, 0.3485], ["O", 0.8739, 0.3745, 0.086], ["O", 0.0162, 0.0982, 0.3975], ["O", 0.1666, 0.9896, 0.0135], ["O", 0.0096, 0.6789, 0.899], ["O", 0.8328, 0.7002, 0.0263], ["Si", 0.9836, 0.1056, 0.7245], ["O", 0.4207, 0.2686, 0.6587], ["O", 0.9523, 0.7143, 0.4218], ["O", 0.2253, 0.2813, 0.0487], ["O", 0.6819, 0.9694, 0.8308], ["O", 0.053, 0.0738, 0.8342], ["Si", 0.0996, 0.9097, 0.0995], ["Si", 0.6256, 0.9029, 0.0993], ["Si", 0.0109, 0.9955, 0.4873], ["O", 0.5613, 0.924, 0.2128], ["Si", 0.332, 0.5887, 0.0243], ["O", 0.9034, 0.5045, 0.3704], ["O", 0.4939, 0.5827, 0.8164], ["O", 0.7448, 0.3799, 0.2815], ["O", 0.7392, 0.7798, 0.4759], ["Si", 0.706, 0.3603, 0.7924], ["O", 0.1168, 0.7782, 0.0578], ["Si", 0.3933, 0.8056, 0.4677], ["Si", 0.883, 0.7355, 0.9061], ["Si", 0.2279, 0.2653, 0.9155], ["O", 0.6838, 0.6669, 0.6488], ["O", 0.1013, 0.5987, 0.302], ["O", 0.1076, 0.9039, 0.4535], ["O", 0.6384, 0.5754, 0.9738], ["O", 0.774, 0.3619, 0.4957], ["Si", 0.199, 0.916, 0.3513], ["Mg", 0.791, 0.0018, 0.3366], ["O", 0.6496, 0.035, 0.3866], ["Si", 0.0981, 0.6577, 0.9975], ["O", 0.9866, 0.2433, 0.7009], ["Si", 0.0396, 0.5809, 0.6382], ["O", 0.8909, 0.9336, 0.4673], ["O", 0.3588, 0.2135, 0.4572], ["O", 0.7922, 0.2996, 0.8794], ["O", 0.5478, 0.9518, 0.9966], ["Si", 0.8045, 0.9399, 0.7805], ["O", 0.0764, 0.1954, 0.2011], ["O", 0.488, 0.8832, 0.4099], ["O", 0.6387, 0.765, 0.0895], ["Si", 0.3232, 0.3484, 0.7108], ["Si", 0.4602, 0.2023, 0.5465], ["O", 0.8506, 0.1513, 0.0259], ["O", 0.8773, 0.1001, 0.2322], ["Mg", 0.2384, 0.5855, 0.7667], ["O", 0.2492, 0.0416, 0.3669], ["O", 0.969, 0.9556, 0.0915], ["O", 0.2001, 0.3, 0.6727], ["O", 0.2741, 0.5797, 0.1468], ["Si", 0.6954, 0.797, 0.6015], ["Si", 0.7557, 0.4164, 0.1534], ["Si", 0.7097, 0.6507, 0.0617], ["Mg", 0.4658, 0.5633, 0.6103], ["Si", 0.0054, 0.5892, 0.3991], ["Si", 0.802, 0.2808, 0.0114], ["O", 0.3958, 0.7032, 0.9826], ["O", 0.5792, 0.8676, 0.6184], ["O", 0.3214, 0.341, 0.8484], ["O", 0.8001, 0.6751, 0.8235], ["Si", 0.5418, 0.9833, 0.3331], ["O", 0.5892, 0.3878, 0.862], ["O", 0.4219, 0.6822, 0.5098], ["Si", 0.187, 0.2749, 0.1774], ["O", 0.2158, 0.5965, 0.9404], ["O", 0.6855, 0.2857, 0.6832], ["O", 0.7654, 0.4756, 0.7494], ["O", 0.8808, 0.8704, 0.873], ["O", 0.4526, 0.085, 0.3027], ["Mg", 0.2318, 0.8166, 0.6888], ["O", 0.333, 0.4811, 0.6788], ["O", 0.1543, 0.4021, 0.2184], ["O", 0.3401, 0.7185, 0.7657], ["O", 0.1062, 0.3144, 0.8708], ["Si", 0.6526, 0.3474, 0.5628], ["O", 0.3607, 0.8832, 0.5881], ["O", 0.7452, 0.9723, 0.0994], ["Si", 0.8533, 0.8077, 0.4058], ["O", 0.8576, 0.0608, 0.7471], ["O", 0.7325, 0.553, 0.1554], ["O", 0.4272, 0.4889, 0.0012], ["O", 0.0291, 0.0399, 0.6121], ["O", 0.4667, 0.9792, 0.7747], ["O", 0.2116, 0.9218, 0.8029], ["O", 0.2892, 0.2275, 0.2504]]}, "run_times": ["r²SCAN and HSE06 on the channel's crystal in our DFT code (8 atoms): 227 s on 16 vCPUs (AMD EPYC).", "melt, quench and vibrations of the glass with PET-MAD, 6 runs (116 atoms): 1,085 to 1,237 s each on 4 vCPUs (Intel Xeon).", "r²SCAN relaxation of the glass in our DFT code, 6 runs (116 atoms): 180 to 485 s each on 16 vCPUs (AMD EPYC, Intel Xeon).", "levels of the glass in our DFT code, once with HSE06 and twice with dielectric-dependent PBE0, 6 runs (116 atoms): 208 to 313 s each on 16 vCPUs (AMD EPYC).", "melt and quench of the insulator on the channel with PET-MAD, 10 runs (243 atoms): 544 to 1,040 s each on 16 vCPUs (AMD EPYC, Intel Xeon).", "r²SCAN relaxation of the stack in our DFT code, 10 runs (243 atoms): 198 to 669 s each on 16 vCPUs (AMD EPYC, Intel Xeon)."]}